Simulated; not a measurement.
{"formula": "Ti2NiGe2", "space_group": "C2/m", "property": "electric field gradients and quadrupole couplings", "method": {"name": "r²SCAN", "program": "our DFT code", "known_error": "In our tests on 74 crystals, none a known magnet or with a U, 83 quadrupole couplings lay typically 10% from the measured ones, but small ones can be far off, and in four salts with nearly degenerate d orbitals Fe's Mössbauer splittings were mostly 1.6 to 3 times too large."}, "notes": ["The gradients are for atoms at rest. Vzz is the tensor's principal value of largest size. A coupling is the size of eQVzz/h, for the isotope's tabulated quadrupole moment Q (Stone, IAEA, INDC(NDS)-0833, 2021). A site's number counts its element's sites in the structure's order.", "The gradient at Ni is less sure than the known error says. In our repeats of gradients over 0.3 × 10²¹ V/m² that passed our other checks, our DFT code's and VASP's sizes differed by over a quarter at 17 of 48 sites of Ni and 12 of 44 of Ir, against 4% of all others.", "The gradients are those of the magnetic state, whose order, uneven filling of the orbitals or slight distortion can give a site a gradient or an asymmetry that the structure's symmetry forbids. Where it makes a site's atoms differ, the largest is given. An NQR line leaves out the hyperfine field of that order, which would split it."], "caution": "Some of these results are doubtful; see the notes after them.", "values": {"sites": {"Ti1": {"Vzz_1e21_V_per_m2": -2.13, "asymmetry": 0.29, "Vzz_axis": "at 61° to its shortest bond (to Ge)", "isotope": "49Ti", "quadrupole_coupling_size_MHz": 12.7, "highest_NQR_line_MHz": 2.7}, "Ti2": {"Vzz_1e21_V_per_m2": 2.19, "asymmetry": 0.74, "Vzz_axis": "along b", "isotope": "49Ti", "quadrupole_coupling_size_MHz": 13.1, "highest_NQR_line_MHz": 2.64}, "Ni": {"Vzz_1e21_V_per_m2": 1.8, "asymmetry": 0.4, "isotope": "61Ni", "quadrupole_coupling_size_MHz": 7.05, "highest_NQR_line_MHz": 3.61}, "Ge1": {"Vzz_1e21_V_per_m2": 9.25, "asymmetry": 0.54, "isotope": "73Ge", "quadrupole_coupling_size_MHz": 43.8, "highest_NQR_line_MHz": 7.13}, "Ge2": {"Vzz_1e21_V_per_m2": 7.75, "asymmetry": 0.06, "isotope": "73Ge", "quadrupole_coupling_size_MHz": 36.7, "highest_NQR_line_MHz": 6.12}}}, "structure": {"cell": {"a": 9.417, "b": 3.834, "c": 9.158, "beta": 116.83}, "sites": [["Ti", "4i", 0.0018, 0, 0.1729], ["Ti", "4i", 0.179, 0, 0.6045], ["Ni", "4i", 0.2875, 0, 0.1613], ["Ge", "4i", 0.3503, 0, 0.9344], ["Ge", "4i", 0.4613, 0, 0.6166]], "relaxed_in": "r²SCAN", "starting_structure": "a calculated one from the Alexandria database"}, "ground_state": {"method": "r²SCAN", "program": "our DFT code", "energy_above_hull_meV_per_atom": 84, "magnetic_order": "ferromagnetic", "kind_of_order_is_decided_in_this_method": false}, "notes_on_the_results": {"notes": ["At Ni, Ge1 and Ge2, a coarser mesh of k-points may change the gradient by up to a quarter, or by 0.04 × 10²¹ V/m² where it is small.", "The remaining notes are on the crystal's structure and ground state.", "The magnetic order is undecided, since the lowest states are too close to rank with confidence. DFT often gives a metal weak moments that the real one lacks, so this one's may not be real."]}, "run_times": {"this_property": ["Our DFT code, r²SCAN single point with electric field gradients, 2 runs (10 atoms, spin-polarised): 3.1 min (1,512 k-points) and 5.3 min (3,024 k-points) on 16 vCPUs (Intel Xeon)."]}}